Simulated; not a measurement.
{"material": "amorphous SiO₂/largely crystalline HfO₂ with an oxide layer of 75% Ce and 25% Sc", "family": "dipole layers between amorphous silica and largely crystalline hafnia", "design": {"dopant": "Ce", "codopant": "Sc", "share": 25}, "added_cations_1e14_per_cm2": {"Ce": 5.44, "Sc": 1.81}, "method": "Learned potentials made this structure. NEP89 quenched the two films, and PET-MAD relaxed them, and then, with every mass set to 25 u, melted the middle of the stack at 5000 K, held it at 3200 K for 4.5 ps, cooled it to 1400 K in 9 ps and then to 100 K, and relaxed it. r²SCAN at 500 eV (PAW, Γ point, dipole correction) then relaxed it for up to 12 steps, towards 0.12 eV/Å. Atoms tagged 0 stayed where the potentials put them, and those tagged 2 moved as one body. The undoped stacks' and crystalline oxides' values were calculated beforehand in the DFT code, with the same PAW files. A threshold shift is the vacuum step of a blank, which is the same stack with a layer of HfO₂, less this stack's.", "check_against_measurements": "This method missed its check: for six elements, differences between mean shifts were 0.32 V off, where 0.25 was allowed and predicting no change gives 0.44. That supports a large change's direction, and not its size. The other quantities are unchecked. No measured shift was compared for Ce. Measured with Sc alone, in other stacks: −0.05 V for a whole film of its oxide, with fixed charge taken out (Adachi et al., ECS Transactions 11(4), 157, 2007).", "limits": "There is no silicon channel, gate metal or fixed charge, and the layer was put at the interface by hand. The potentials have no explicit long-range electrostatics. PET-MAD's energies favour large dipoles more than r²SCAN's do, so it probably exaggerates differences between layers. The slab's free faces can set its gap. The melt's height is fixed by an assumed volume for each oxide, which the added thickness mostly repeats.", "note": "This is one small glass. Its step scatters from glass to glass by 0.6 to 1.2 V, depending on the layer, so only the mean of many is a prediction. A state's shares are as the DFT code divides it among the atoms, and another division would give other shares.", "zero_of_the_shifts": "The blank only adds HfO₂ to HfO₂, which should shift nothing, yet its vacuum step lies 0.26 ± 0.05 V from that of the stack with no layer, for an unknown cause. So the zero of these shifts is unsure by about that much, and those from the blank were mostly more negative than the measured ones.", "threshold_shift_of_all_cells_V": {"mean": -0.376, "standard_error": 0.057, "cells": 125, "mean_from_the_stack_with_no_layer": -0.111}, "r2SCAN": {"vacuum_step_hafnia_less_silica_eV": -1.138, "slab_gap_eV": 1.357, "highest_filled_state_shares": {"Si": 0.0, "O": 0.95, "Hf": 0.04, "Ce": 0.0, "Sc": 0.0}, "lowest_empty_state_shares": {"Si": 0.0, "O": 0.05, "Hf": 0.0, "Ce": 0.95, "Sc": 0.0}, "threshold_shift_V": -0.646, "largest_force_left_eV_per_angstrom": 0.092, "dopants": {"Ce": {"effective_coordination_number": 5.49, "oxygen_bond_angstrom": 2.241, "share_of_its_oxygens_on_Si": 0.53, "share_of_its_oxygens_on_Hf": 0.57}, "Sc": {"effective_coordination_number": 5.79, "oxygen_bond_angstrom": 2.119, "share_of_its_oxygens_on_Si": 0.25, "share_of_its_oxygens_on_Hf": 0.92}}, "Si_O_Si_bridges": 42, "oxygens_on_one_Si": 14, "O_O_bonds": 0}, "structure_from_the_learned_potentials": {"cell_angstrom": [10.5, 10.5, 29.0], "elements": "Si Si Si O O Si O Si O O O O O Si O Si O Si O O O Si O O Si O O O O O Si Si Si O Si Si O Si O O O O Si O Si O O O O O Si Si O O O Si Si O O O Si O O Si O O O O O O O O O O Hf O Hf Hf Hf O O Hf O O O O O O Hf Hf O Hf Hf O O Hf Hf O O Hf Hf Hf O O O Hf O Hf O Hf Hf O O O O O Hf O O Hf O O O O O O O O O O Hf O O O O O Hf O O Hf O O O Hf O Ce O Ce Ce Sc O Ce Sc O O O O Ce O O O Ce O O O O O", "tags": "01111111100001010101110111110010001100111110011111000000000100001001011121112222112112211221212212122121211122121112112211112121121122212122222111111111111111111111111", "positions_angstrom": [[6.223, 4.49, 6.419], [6.452, 4.404, 9.487], [8.575, 2.516, 10.461], [4.76, 2.756, 12.043], [7.861, 7.944, 10.721], [1.592, 5.759, 10.196], [1.015, 5.0, 8.928], [10.169, 9.403, 12.868], [1.565, 4.902, 11.553], [4.187, 0.811, 5.769], [7.568, 8.087, 5.871], [6.368, 3.982, 7.947], [7.666, 4.291, 5.672], [4.492, 3.832, 14.84], [9.73, 7.758, 7.352], [3.794, 1.485, 11.823], [4.166, 2.169, 7.963], [4.416, 0.49, 14.78], [9.373, 4.705, 7.606], [0.311, 0.207, 13.565], [2.261, 1.616, 12.39], [1.541, 1.187, 13.83], [4.89, 8.663, 6.224], [1.046, 2.372, 14.822], [7.433, 9.134, 11.746], [7.365, 5.733, 9.557], [5.366, 7.266, 10.468], [6.918, 10.334, 10.706], [3.679, 10.112, 8.062], [10.27, 10.38, 7.079], [7.48, 0.13, 9.184], [9.988, 9.17, 8.093], [6.169, 7.696, 6.68], [6.127, 0.39, 8.244], [6.818, 7.23, 9.727], [4.302, 6.036, 10.653], [9.416, 6.224, 5.322], [9.2, 7.764, 5.817], [9.772, 3.468, 10.014], [3.065, 6.179, 9.652], [0.814, 9.447, 16.326], [0.251, 9.416, 11.341], [1.296, 8.688, 10.324], [8.571, 9.499, 8.77], [10.389, 3.931, 8.618], [5.042, 4.688, 10.186], [8.408, 1.446, 9.264], [7.12, 3.289, 10.451], [0.817, 7.138, 10.525], [6.27, 8.642, 12.705], [9.216, 4.729, 5.976], [3.746, 9.859, 6.442], [6.428, 7.874, 8.303], [5.076, 3.48, 5.814], [2.205, 9.547, 5.902], [0.645, 10.102, 5.746], [0.906, 2.618, 6.077], [0.977, 9.071, 8.713], [0.717, 1.18, 5.274], [3.848, 6.309, 12.168], [3.995, 2.358, 6.343], [5.842, 6.102, 6.381], [2.51, 2.918, 5.951], [4.596, 0.791, 8.725], [4.149, 0.965, 10.291], [0.59, 2.769, 7.697], [10.373, 3.712, 5.4], [2.796, 8.944, 10.835], [10.183, 8.895, 5.051], [6.12, 0.903, 14.586], [4.542, 0.735, 16.546], [2.927, 3.445, 18.38], [9.837, 4.623, 22.127], [8.172, 6.06, 20.207], [10.082, 3.732, 15.687], [4.588, 6.006, 20.298], [1.088, 0.488, 22.42], [6.337, 8.396, 23.517], [2.833, 3.15, 23.519], [6.337, 9.87, 22.128], [3.116, 8.904, 17.687], [9.824, 2.125, 19.793], [6.336, 1.898, 21.934], [8.079, 0.779, 20.341], [4.522, 8.54, 19.893], [4.585, 1.853, 23.892], [1.087, 1.858, 23.892], [4.49, 0.716, 20.01], [6.42, 2.192, 19.866], [9.836, 3.152, 23.519], [2.838, 9.873, 22.133], [9.863, 7.452, 19.811], [6.334, 3.148, 23.519], [9.874, 3.492, 18.07], [1.087, 7.106, 23.893], [9.84, 8.4, 23.521], [4.746, 10.017, 18.319], [2.837, 1.9, 21.934], [8.409, 2.518, 15.616], [4.586, 0.486, 22.419], [4.584, 5.734, 22.412], [2.577, 8.772, 15.668], [6.34, 7.146, 21.93], [1.165, 8.554, 19.667], [8.082, 1.853, 23.89], [0.872, 10.033, 18.264], [4.668, 3.274, 20.08], [2.758, 2.032, 19.825], [8.088, 7.103, 23.886], [1.086, 5.739, 22.416], [6.308, 7.464, 19.792], [1.083, 4.3, 23.946], [9.75, 0.737, 18.319], [1.089, 0.724, 20.271], [1.047, 3.278, 20.04], [4.585, 4.294, 23.94], [1.194, 4.709, 18.594], [1.127, 6.048, 20.316], [9.843, 1.902, 21.936], [2.837, 8.398, 23.519], [2.254, 1.067, 17.998], [6.051, 3.738, 14.384], [4.5, 3.878, 16.488], [9.584, 8.652, 18.075], [8.085, 4.296, 23.942], [8.087, 8.522, 20.154], [9.839, 9.873, 22.132], [1.33, 4.093, 16.629], [6.199, 6.085, 18.304], [6.336, 4.62, 22.127], [2.865, 7.373, 19.785], [8.133, 3.285, 20.021], [4.588, 7.101, 23.886], [2.835, 7.15, 21.932], [9.847, 7.152, 21.933], [6.377, 8.878, 18.227], [8.085, 5.735, 22.415], [2.903, 5.974, 18.351], [2.833, 4.622, 22.13], [8.086, 0.484, 22.419], [4.589, 9.543, 23.944], [8.085, 9.545, 23.945], [1.089, 9.548, 23.949], [4.608, 4.707, 18.61], [1.571, 6.965, 15.823], [10.074, 7.298, 15.99], [6.362, 3.494, 18.191], [8.164, 4.895, 18.333], [6.637, 2.19, 12.847], [2.642, 2.501, 16.507], [8.587, 9.734, 12.665], [6.517, 2.17, 16.36], [8.091, 9.952, 18.756], [4.458, 9.3, 14.885], [2.607, 0.313, 14.778], [8.814, 5.349, 16.264], [8.624, 2.047, 11.984], [4.18, 8.554, 12.516], [3.924, 2.273, 14.708], [2.496, 8.046, 13.697], [6.559, 0.908, 18.249], [1.759, 5.905, 13.459], [3.399, 4.839, 14.318], [10.193, 6.165, 18.253], [10.245, 8.092, 13.83], [10.49, 5.153, 14.356], [4.444, 0.392, 12.885]]}, "structure_after_r2SCAN": {"cell_angstrom": [10.5, 10.5, 29.0], "elements": "Si Si Si O O Si O Si O O O O O Si O Si O Si O O O Si O O Si O O O O O Si Si Si O Si Si O Si O O O O Si O Si O O O O O Si Si O O O Si Si O O O Si O O Si O O O O O O O O O O Hf O Hf Hf Hf O O Hf O O O O O O Hf Hf O Hf Hf O O Hf Hf O O Hf Hf Hf O O O Hf O Hf O Hf Hf O O O O O Hf O O Hf O O O O O O O O O O Hf O O O O O Hf O O Hf O O O Hf O Ce O Ce Ce Sc O Ce Sc O O O O Ce O O O Ce O O O O O", "tags": "01111111100001010101110111110010001100111110011111000000000100001001011121112222112112211221212212122121211122121112112211112121121122212122222111111111111111111111111", "positions_angstrom": [[6.223, 4.49, 6.419], [6.464, 4.421, 9.475], [8.582, 2.517, 10.43], [4.714, 2.811, 11.949], [7.932, 7.946, 10.693], [1.659, 5.762, 10.132], [1.018, 5.014, 8.891], [10.261, 9.385, 12.859], [1.719, 4.874, 11.462], [4.187, 0.811, 5.769], [7.568, 8.087, 5.871], [6.368, 3.982, 7.947], [7.666, 4.291, 5.672], [4.686, 3.872, 14.725], [9.73, 7.758, 7.352], [3.797, 1.498, 11.789], [4.166, 2.169, 7.963], [4.589, 0.501, 14.737], [9.373, 4.705, 7.606], [0.388, 0.167, 13.619], [2.287, 1.553, 12.387], [1.64, 1.124, 13.856], [4.89, 8.663, 6.224], [1.203, 2.308, 14.866], [7.522, 9.133, 11.727], [7.4, 5.732, 9.553], [5.424, 7.294, 10.461], [6.966, 10.342, 10.705], [3.679, 10.112, 8.062], [10.27, 10.38, 7.079], [7.49, 0.141, 9.162], [9.988, 9.17, 8.093], [6.169, 7.696, 6.68], [6.127, 0.39, 8.244], [6.87, 7.236, 9.713], [4.326, 6.089, 10.594], [9.416, 6.224, 5.322], [9.2, 7.764, 5.817], [9.776, 3.484, 10.021], [3.114, 6.232, 9.56], [1.053, 9.461, 16.266], [0.35, 9.431, 11.343], [1.354, 8.69, 10.3], [8.571, 9.499, 8.77], [10.389, 3.931, 8.618], [5.06, 4.726, 10.165], [8.413, 1.463, 9.222], [7.12, 3.282, 10.425], [0.896, 7.134, 10.534], [6.365, 8.649, 12.688], [9.216, 4.729, 5.976], [3.746, 9.859, 6.442], [6.428, 7.874, 8.303], [5.076, 3.48, 5.814], [2.205, 9.547, 5.902], [0.645, 10.102, 5.746], [0.906, 2.618, 6.077], [0.977, 9.071, 8.713], [0.717, 1.18, 5.274], [3.874, 6.366, 12.102], [3.995, 2.358, 6.343], [5.842, 6.102, 6.381], [2.51, 2.918, 5.951], [4.596, 0.791, 8.725], [4.166, 0.951, 10.284], [0.59, 2.769, 7.697], [10.373, 3.712, 5.4], [2.864, 8.966, 10.759], [10.183, 8.895, 5.051], [6.293, 0.888, 14.502], [4.742, 0.762, 16.477], [3.196, 3.518, 18.27], [10.116, 4.684, 22.022], [8.437, 6.117, 20.093], [10.322, 3.765, 15.622], [4.864, 6.071, 20.185], [1.367, 0.549, 22.315], [6.616, 8.457, 23.412], [3.112, 3.211, 23.414], [6.616, 9.931, 22.023], [3.346, 8.958, 17.65], [10.101, 2.191, 19.702], [6.615, 1.959, 21.829], [8.341, 0.845, 20.232], [4.811, 8.6, 19.805], [4.864, 1.914, 23.787], [1.365, 1.919, 23.787], [4.759, 0.779, 19.905], [6.676, 2.241, 19.767], [10.115, 3.213, 23.414], [3.117, 9.934, 22.028], [10.12, 7.502, 19.727], [6.612, 3.21, 23.414], [10.179, 3.556, 18.019], [1.366, 7.167, 23.788], [10.118, 8.462, 23.416], [5.02, 10.043, 18.259], [3.116, 1.961, 21.829], [8.601, 2.639, 15.751], [4.865, 0.547, 22.314], [4.863, 5.796, 22.307], [2.78, 8.739, 15.624], [6.618, 7.208, 21.825], [1.413, 8.609, 19.584], [8.361, 1.914, 23.785], [1.151, 10.099, 18.203], [4.924, 3.341, 19.994], [3.026, 2.111, 19.731], [8.366, 7.164, 23.781], [1.365, 5.801, 22.311], [6.595, 7.504, 19.694], [1.361, 4.361, 23.841], [10.02, 0.783, 18.242], [1.37, 0.782, 20.166], [1.334, 3.347, 19.957], [4.864, 4.356, 23.835], [1.464, 4.785, 18.504], [1.409, 6.108, 20.203], [10.121, 1.964, 21.83], [3.116, 8.46, 23.414], [2.476, 1.154, 17.898], [6.226, 3.727, 14.19], [4.784, 3.953, 16.366], [9.822, 8.699, 17.978], [8.364, 4.357, 23.836], [8.355, 8.593, 20.065], [10.118, 9.934, 22.027], [1.576, 4.186, 16.515], [6.481, 6.129, 18.196], [6.614, 4.681, 22.022], [3.135, 7.445, 19.683], [8.392, 3.338, 19.905], [4.867, 7.162, 23.781], [3.114, 7.211, 21.827], [10.126, 7.213, 21.828], [6.652, 8.909, 18.117], [8.364, 5.796, 22.31], [3.179, 6.05, 18.243], [3.112, 4.684, 22.026], [8.365, 0.546, 22.314], [4.868, 9.604, 23.839], [8.364, 9.606, 23.84], [1.368, 9.61, 23.844], [4.875, 4.774, 18.524], [1.737, 6.97, 15.751], [10.236, 7.407, 16.015], [6.597, 3.534, 18.1], [8.415, 4.908, 18.233], [6.582, 2.118, 12.706], [2.852, 2.57, 16.437], [8.688, 9.729, 12.63], [6.668, 2.222, 16.276], [8.35, 10.019, 18.661], [4.64, 9.312, 14.833], [2.79, 0.298, 14.725], [9.12, 5.452, 16.169], [8.606, 2.017, 11.943], [4.264, 8.602, 12.445], [4.12, 2.299, 14.651], [2.615, 8.096, 13.646], [6.79, 0.945, 18.144], [1.879, 5.918, 13.368], [3.586, 4.864, 14.211], [10.45, 6.232, 18.159], [10.353, 8.062, 13.793], [10.668, 4.986, 14.127], [4.581, 0.461, 12.823]]}, "run_times": ["melt and quench of 2 cells with the learned potential PET-MAD, 64 runs (167 atoms): 2,553 to 7,236 s each on 4 vCPUs (AMD EPYC, Intel Xeon).", "r²SCAN relaxation, 128 runs (167 atoms): 514 to 8,829 s each on 16 vCPUs (AMD EPYC, Intel Xeon).", "HSE06 single point, 4 runs (167 atoms): 463 to 1,348 s each on 16 vCPUs (AMD EPYC, Intel Xeon)."]}